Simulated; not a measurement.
{"formula": "BaSnSi2O6", "space_group": "Cmcm", "property": "band gap under pressure", "method": {"name": "r²SCAN, from cells of slightly less and more volume with the shape and atoms relaxed, at 0 K", "program": "dft", "known_error": "In our tests of r²SCAN on nine mostly stiff crystals without moments, the gap's dE/d ln V was on average 1.0 eV from the measured one and its dE/dP 7 meV per GPa, though a soft crystal's error per GPa can be many times that."}, "notes": ["The slopes leave out spin–orbit coupling, which can change them.", "The remaining notes are on the crystal's structure and ground state.", "The gap in r²SCAN is typically 20 to 30% too narrow, by our tests."], "caution": "Some of these results are doubtful; see the notes after them.", "values": {"gap_slope_with_pressure_meV_per_GPa": null, "gap_slope_with_log_volume_eV": null, "least_direct_gap_slope_with_log_volume_eV": null, "hydrostatic_bulk_modulus_GPa": 76.6}, "structure": {"cell": {"a": 5.435, "b": 15.449, "c": 7.205}, "sites": [["Ba", "4c", 0, 0.2851, 0.25], ["Sn", "4c", 0, 0.5792, 0.25], ["Si", "8f", 0, 0.104, 0.5268], ["O", "4a", 0, 0, 0], ["O", "4c", 0, 0.8727, 0.25], ["O", "16h", 0.2463, 0.147, 0.057]], "relaxed_in": "r²SCAN", "starting_structure": "a guess, made by putting other elements into another crystal's structure, and relaxing or resizing it with learned potentials"}, "ground_state": {"method": "r²SCAN", "program": "dft", "energy_above_hull_meV_per_atom": 1, "band_gap_eV": 4.07, "band_gap_with_spin_orbit_eV": 4.06, "magnetic_order": "none"}, "notes_on_the_results": {"notes": ["With 2% less and more volume (steps of 0.02 in ln V), and the shape and atoms relaxed, the pressure changes by +1.60 and −1.47 GPa, which is a bulk modulus of 76.6 GPa. Each 1% of volume changes a by 0.28%, b by 0.49% and c by 0.23%.", "The r²SCAN gap changes by +50 meV when squeezed and by −58 meV when stretched. Those make no single slope. The squeezed side alone gives a dE/d ln V of −2.48 eV and the stretched side −2.92, and neither counts as a result.", "The least direct gap changes by −32 meV when squeezed and by −29 meV when stretched. Those make no single slope. The squeezed side alone gives a dE/d ln V of 1.59 eV and the stretched side −1.44, and neither counts as a result."]}, "run_times": {"this_property": ["r²SCAN relaxation in a fixed cell, 6 runs (20 atoms, 144 k-points): from 13 s (2 steps) to 27 s (5 steps) on 16 vCPUs (AMD EPYC), summing to 2.0 min.", "r²SCAN single point with band energies, 3 runs (20 atoms, 36 k-points): from 9 s (bands at 41 k-points) to 11 s (bands at 40 k-points) on 16 vCPUs (AMD EPYC), summing to 30 s.", "Together these used 40 vCPU-minutes."]}}